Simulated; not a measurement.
{"formula": "Rb2KVCl6", "space_group": "C2/m", "property": "orbital make-up of the electronic states", "method": {"name": "r²SCAN+U+rVV10 (U = 1 eV on V), with Löwdin's projections of the states", "program": "our DFT code", "known_error": "In our tests on eleven compounds of Cr to Ni, VASP's U, which acts on other orbitals than our DFT code's, gave the d states 1 to 9 points more of the valence edge, in one made the lowest empty state another band's, and moved the d states' centre up by up to 0.4 eV and the anion's p down by up to 0.6 in the five where those were compared, while another choice of orbitals often changes a share by 10 to 60% of itself."}, "notes": ["Our DFT code projects the states on free atoms' orbitals, made orthogonal by Löwdin's method, and our own script averages over energy, so counts and shares are approximate.", "A shell's centre is the mean energy of the middle 80% of its filled states, over all its element's atoms, and its marks are the means around their 10% and 90% points. Its count includes its share of the bonds, so a formally empty shell has one too.", "Energies are from the valence-band top, and states are counted down to −17 eV. A shell may have gaps between its marks, so its centre is a mean and needn't be a level. Weight in a distant band can pull a mark far out, and the centre too.", "The U lowers the filled states of the shell that it acts on and raises the empty ones, so these figures depend on its size.", "The shares of the highest filled and the lowest empty state are means over any states that are degenerate with them. Those within 0.3 eV can differ, since a flatter band nearby can outweigh that state.", "The rest of the states lies in shells that aren't named, such as most elements' outer s, or in no orbital, as between the atoms. Most metals' empty p shells aren't projected on, so their neighbours' counts and shares take in part of that weight.", "These states are calculated without spin–orbit coupling, which would split Rb 4p.", "The remaining notes are on the crystal's structure and ground state.", "In our tests on five chlorides and bromides, the gap in r²SCAN with a U was up to 1.5 eV too narrow.", "r²SCAN+U+rVV10 can choose the wrong magnetic order, or give one to a crystal that really has none.", "With a U, an order of the d orbitals can distort a crystal far more than it really does."], "caution": "The crystal's structure or ground state is in some doubt; see the notes after the results.", "structure": {"cell": {"a": 12.546, "b": 7.233, "c": 7.646, "beta": 123.71}, "sites": [["Rb", "4i", 0.2413, 0, 0.7388], ["K", "2a", 0, 0, 0], ["V", "2d", 0, 0.5, 0.5], ["Cl", "4i", 0.2813, 0, 0.2044], ["Cl", "8j", 0.0468, 0.2672, 0.3304]], "relaxed_in": "r²SCAN+U+rVV10 (U = 1 eV on V)", "starting_structure": "a calculated one from the Alexandria database"}, "values": {"filled_shells": {"Rb 4p": {"electrons_per_atom": 6.0, "centre_eV": -9.46, "lower_mark_eV": -9.5, "upper_mark_eV": -9.4}, "K 3p": {"electrons_per_atom": 6.0, "centre_eV": -12.05, "lower_mark_eV": -12.2, "upper_mark_eV": -12.0}, "V 3d": {"electrons_per_atom": 3.4, "centre_eV": -1.83, "lower_mark_eV": -4.5, "upper_mark_eV": -0.1}, "Cl 3p": {"electrons_per_atom": 5.6, "centre_eV": -2.12, "lower_mark_eV": -3.3, "upper_mark_eV": -1.1}}, "shares_within_0.3_eV_of_the_valence_band_top_percent": {"V 3d": 68, "Cl 3p": 30, "the rest": 2}, "shares_within_0.3_eV_of_the_conduction_band_bottom_percent": {"V 3d": 86, "Cl 3p": 12, "the rest": 2}, "shares_of_the_highest_filled_state_percent": {"V 3d": 67, "Cl 3p": 32, "the rest": 1}, "shares_of_the_lowest_empty_state_percent": {"V 3d": 87, "Cl 3p": 11, "the rest": 2}, "other_spins_edge_below_the_valence_band_top_eV": 0.92, "other_spins_edge_above_the_conduction_band_bottom_eV": 1.18, "top_and_bottom_have_opposite_spins": false}, "ground_state": {"method": "r²SCAN+U+rVV10", "program": "our DFT code", "energy_above_hull_meV_per_atom": 20, "magnetic_order": "ferromagnetic", "kind_of_order_is_decided_in_this_method": false}, "notes_on_the_results": {"notes": ["The highest energy at which Rb 4p holds most of the states is −9.38 eV, and the next band begins 5.15 eV above that. The highest energy at which K 3p holds most of the states is −11.98 eV, and the next band begins 2.40 eV above that.", "The remaining notes are on the crystal's structure and ground state.", "The crystal's relaxation moved far from the starting structure.", "The crystal's relaxation began in space group Fm-3m with 10 atoms in the primitive cell, and didn't keep that symmetry.", "The magnetic order is undecided, since the lowest states are too close to rank with confidence. The spins lie 7.2 Å or more apart and hardly couple, so they would be paramagnetic at all but the lowest temperatures.", "The gap depends on the order: in r²SCAN+U+rVV10 and on the same k-points, another state, with opposed spins and no net moment, has a gap that is 0.05 eV wider.", "The electrons with a U may settle in several states, and this is the lowest that a search found in this cell."]}, "run_times": {"this_property": ["Our DFT code, r²SCAN+U+rVV10 single point with density of states (10 atoms, 5×5×5 k-mesh, 10×10×10 k-mesh for the density of states, spin-polarised): 82 s on 16 vCPUs (Intel Xeon)."]}}